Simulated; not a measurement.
{"formula": "RuSb2", "space_group": "Pnnm", "property": "point defect", "of": {"defect": "O on Sb's site"}, "method": {"name": "r²SCAN supercell at one k-point, searched from several starting structures in PBEsol, corrected for its size, and set against HSE06's band edges", "program": "VASP 6.6.1, with our DFT code for the band edges and the permittivity, and pydefect 0.10.1 for the correction", "known_error": "Twenty donors' levels were 0.15 eV from measured ones on average, but the seven deeper than 0.1 eV were 0.4 off and the worst 1.4; formation energies were 0.5 eV off for Schottky and Frenkel pairs, nearly all in halides, and a like calculation of neutral oxygen vacancies was 0.8 eV off."}, "notes": ["Charges from +1 to −1 were calculated, in a supercell of 48 atoms whose images lie 11.1 Å apart. There, at one mean-value k-point, away from Γ, VASP relaxed 13 defect structures with PBEsol, and then, with r²SCAN, the best at each charge that the defect held. A relaxation stops, often at its first step in the second functional, once it is predicted to gain under 4 meV more in the first or 8 meV in the second, and that gain is counted. One that runs out of steps may have up to 50 meV left. The size correction (after Kumagai and Oba) uses a static permittivity of 31 to 36 by axis.", "O₂ is taken as no richer than at 1000 K and 1 bar, and all else is at 0 K.", "Each charge's spin was chosen at a k-point that splits degenerate levels, and in PBEsol unless another came close there, so a higher one may be the true one. Only the nearest neighbours are listed, so longer bonds may be left out."], "caution": "Some of these results are doubtful; see the notes after them.", "structure": {"cell": {"a": 5.979, "b": 6.714, "c": 3.214}, "sites": [["Ru", "2a", 0, 0, 0], ["Sb", "4g", 0.1825, 0.3588, 0]], "relaxed_in": "r²SCAN", "starting_structure": "a measured one from the Crystallography Open Database"}, "values": {"host_band_gap_eV": 0.49, "stable_charges": [1, 0], "further_charges_may_be_stable": true, "transition_levels": [{"charges": "+1/0", "above_valence_band_eV": null, "below_conduction_band_eV": null}], "formation_energy_with_fermi_level_at_valence_band_top_eV": {"+1": 2.64, "0": null, "-1": 3.85}, "formation_energy_with_fermi_level_in_mid_gap_eV": 2.88, "growth_for_these_energies": {"favours_the_defect": "most", "chemical_potentials_from_elements_at_0_K_eV": {"O": -2.06, "Sb": -0.43}, "in_equilibrium_with": ["elemental Ru", "solid Sb₂O₃ from the Materials Project"]}}, "ground_state": {"method": "r²SCAN", "program": "our DFT code", "energy_above_hull_meV_per_atom": 0, "magnetic_order": "none"}, "notes_on_the_results": {"notes": ["Aligned by the mean electrostatic potential, HSE06's valence-band top lies 0.23 eV below r²SCAN's, and its conduction-band bottom 0.12 eV above r²SCAN's, whose gap is 0.14 eV with the supercell's settings. These values leave out spin–orbit coupling, which widens the ground state's gap by 0.03 eV. Unless it is said below, a deep level stays put while those edges move, so its depth changes by that edge's shift.", "The level (+1/0) isn't settled: at a charge of 0, not every starting structure settled in the search for a distortion that traps its electron. It isn't known whether the defect can turn negative.", "At a charge of +1, it has 2 Ru at 2.06 Å and 3 Sb at 3.02 to 3.21 Å, where Sb had 3 Ru at 2.66 Å and 3 Sb at 2.89 to 3.21 Å (of which 1 Ru is now 3.35 Å away), and lies 0.6 Å off the site.", "At a charge of −1 it or the atoms near it can rearrange, but the best such structure that was found misses being stable by 0.24 eV where it comes nearest: it has 2 Ru at 1.99 Å and 2 Sb at 3.37 Å, where Sb had 3 Ru at 2.66 Å and 3 Sb at 2.89 to 3.21 Å (of which 1 Ru is now 3.65 Å away and 1 Sb is now 3.71 Å away), and lies 1.1 Å off the site.", "The spin isn't settled, since with two unpaired electrons the charge of +1 lies only about 0.13 eV higher than with none.", "These further numbers aren't settled. A state at a charge of 0 isn't counted, since a carrier might trap itself more deeply. If it is counted, then by r²SCAN's own states, at +1, 0 and −1, (+1/0) lies 0.01 eV inside the conduction band.", "These numbers aren't settled, and are only for information. With the Fermi level at the valence-band top, the formation energy came out at 3.12 eV or less at a charge of 0. A bound isn't a run's energy, but that of the next charge with a weakly bound carrier added.", "The remaining notes are on the crystal's structure and ground state.", "In r²SCAN, a gap as narrow as this crystal's is often half the real one, or less."]}, "run_times": {"this_property": ["Our DFT code, r²SCAN single point (6 atoms, 72 k-points): 6 s on 4 vCPUs (AMD EPYC).", "Our DFT code, HSE06 single point with band energies, 3 runs (6 atoms, 108 k-points): from 66 s (bands at 7 k-points) to 93 s (bands at 9 k-points) on 16 vCPUs (AMD EPYC), summing to 4.0 min.", "Our DFT code, r²SCAN single point with band energies (6 atoms, 225 k-points, bands at 4 k-points): 10 s on 4 vCPUs (AMD EPYC).", "Our DFT code, r²SCAN DFPT Γ-point phonons, permittivity and Born charges with their ground state (6 atoms, 300 k-points, further k-points of its own for the field's response): 67 s on 16 vCPUs (AMD EPYC).", "pydefect, finite-size charge corrections, 17 runs: 2 to 3 s each on 4 vCPUs (AMD EPYC), summing to 36 s.", "Its runs, timed or not, include those on the perfect crystal, and any on an element, but not those behind its hull of competing phases."]}}